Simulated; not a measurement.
{"formula": "Ti4ZnBi", "space_group": "Cmmm", "property": "magnetic ground state among collinear orders", "method": {"name": "r²SCAN", "program": "dft", "known_error": "On metals with no moment on V to Ni or in an f shell in our tests, it told rightly whether a magnet has a net moment or is an antiferromagnet in 4 of 7, gave moments to 7 of 18 that have no magnetic order, and made weak magnets' moments several times too large. Its competing phases and elements may have used any of our builds. Put on one zero, their energies agreed within 0.13 meV per atom in nine of ten, but about one magnetic run in fifty ended in another state."}, "notes": ["The moments are spins alone, and a site's is that within a sphere whose radius is about 0.4 of its atom's shortest bond.", "A label such as Ti1 counts that element's sites, in the structure's order.", "The values with spin–orbit coupling rest on a further run, with no atom moved and the spins started along c. All the others leave it out."], "caution": "Some of these results are doubtful; see the notes after them.", "values": {"magnetic_order": "antiferromagnetic", "kind_of_order_is_decided_in_this_method": true, "net_moment_μB_per_formula_unit": 0.0, "site_moments_μB": {"Ti1": [0.62, -0.62], "Ti2": [0.64, -0.64]}, "with_spin_orbit": {"sizes_of_spin_moments_μB": {"Ti": 0.64}}, "without_it_on_the_same_k_points": {"sizes_of_spin_moments_μB": {"Ti": 0.64}}, "list_of_orders": [{"order": "the ground state's order (spins opposed in all of the Ti1–Ti1 pairs at 2.79 Å, none of the Ti1–Ti2 pairs at 2.80 Å and all of the Ti1–Ti1 pairs at 3.24 Å)", "energy_meV_per_magnetic_atom": -12.9}, {"order": "spins opposed in none of the Ti1–Ti1 pairs at 2.79 Å, all of the Ti1–Ti2 pairs at 2.80 Å and all of the Ti1–Ti1 pairs at 3.24 Å (0.5 μB on Ti)", "energy_meV_per_magnetic_atom": -9.3}, {"order": "spins opposed in none of the Ti1–Ti1 pairs at 2.79 Å and all at 3.24 Å (0.3 μB on only half of the Ti)", "energy_meV_per_magnetic_atom": -0.9}, {"order": "no moments", "energy_meV_per_magnetic_atom": 0}]}, "structure": {"cell": {"a": 4.838, "b": 9.448, "c": 4.695}, "sites": [["Ti", "4i", 0, 0.324, 0], ["Ti", "4j", 0, 0.1692, 0.5], ["Zn", "2a", 0, 0, 0], ["Bi", "2c", 0.5, 0, 0.5]], "relaxed_in": "r²SCAN", "starting_structure": "a calculated one from the Alexandria database"}, "ground_state": {"method": "r²SCAN", "program": "dft", "energy_above_hull_meV_per_atom": 75}, "notes_on_the_results": {"notes": ["By their coarse meshes of k-points, the list's energies can be several meV off.", "Spins are parallel out to 2.77 Å, and opposed in all of the Ti1–Ti1 pairs at 2.79 Å and in all of the Ti2–Ti2 pairs at 2.86 Å. Only some starts reach its moments, and DFT often gives such a metal moments that the real one lacks, so this one's may not be real.", "This is the lowest state found from 16 collinear starts. The list's distances and energies, per Ti, are from rougher runs with fewer k-points, on the structure relaxed from parallel spins. With the two compared states relaxed and with the full k-points, this state lies 17.3 meV per Ti below the state without moments."]}}